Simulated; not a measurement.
{"formula": "C28H28Cl6Fe2N4O2S2", "space_group": "P-1", "property": "Mössbauer parameters", "of": {"nucleus": "57Fe"}, "method": {"name": "r²SCAN+rVV10", "program": "dft", "known_error": "In our tests its isomer shifts missed 37 measured ones by 0.07 mm/s on average, and its splittings were typically a quarter off, but far more in FeSi, FeP and FeSe and where d orbitals are nearly degenerate."}, "notes": ["The parameters are for atoms at rest. Velocities are for the γ ray of 14.41 keV. The splitting has the sign of eQVzz, for the excited level's tabulated quadrupole moment Q of +160 mb (Stone, IAEA, INDC(NDS)-0833, 2021).", "The isomer shift is against α-iron, at room temperature, from the density at the nucleus by a straight line that is fitted to the measured shifts of 37 sites.", "The remaining notes are on the crystal's structure and ground state.", "In a crystal of molecules, the gap in r²SCAN+rVV10 was typically 35 to 45% narrower than by G₀W₀ in our tests."], "structure": {"cell": {"a": 9.541, "b": 9.809, "c": 10.598, "alpha": 94.07, "beta": 112.83, "gamma": 115.58}, "sites": [["N", "2i", 0.0951, 0.0444, 0.1947], ["N", "2i", 0.2194, 0.0652, 0.4352], ["H", "2i", -0.0025, 0.3774, 0.0854], ["H", "2i", 0.0602, 0.7226, 0.1672], ["H", "2i", 0.1295, 0.971, 0.9667], ["H", "2i", 0.1226, 0.1478, 0.9749], ["H", "2i", 0.1934, 0.0391, 0.5176], ["H", "2i", 0.2229, 0.1183, 0.2185], ["H", "2i", 0.203, 0.3988, 0.3551], ["H", "2i", 0.2036, 0.4857, 0.9567], ["H", "2i", 0.2387, 0.7342, 0.439], ["H", "2i", 0.2906, 0.8382, 0.0607], ["H", "2i", 0.3705, 0.7493, 0.6815], ["H", "2i", 0.3907, 0.0781, 0.7352], ["H", "2i", 0.4661, 0.4257, 0.8533], ["H", "2i", 0.4652, 0.4796, 0.6077], ["Fe", "2i", 0.3269, 0.6436, 0.2387], ["C", "2i", 0.0422, 0.02, 0.9512], ["C", "2i", 0.0706, 0.002, 0.3039], ["C", "2i", 0.1361, 0.417, 0.1319], ["C", "2i", 0.2, 0.7688, 0.2242], ["C", "2i", 0.2454, 0.4291, 0.2751], ["C", "2i", 0.2448, 0.4748, 0.0639], ["C", "2i", 0.2936, 0.7743, 0.368], ["C", "2i", 0.3105, 0.7076, 0.7497], ["C", "2i", 0.3213, 0.8306, 0.1684], ["C", "2i", 0.3914, 0.1395, 0.4587], ["C", "2i", 0.4206, 0.4937, 0.2947], ["C", "2i", 0.4205, 0.5222, 0.1646], ["C", "2i", 0.4758, 0.842, 0.4024], ["C", "2i", 0.4916, 0.8753, 0.2771], ["O", "2i", 0.4304, 0.1837, 0.3649], ["S", "2i", 0.1254, 0.1265, 0.7107], ["Cl", "2i", 0.1838, 0.4986, 0.6869], ["Cl", "2i", 0.1759, 0.7909, 0.7418], ["Cl", "2i", 0.4843, 0.7721, 0.9253]], "relaxed_in": "r²SCAN+rVV10", "starting_structure": "a measured one from the Crystallography Open Database"}, "values": {"sites": {"Fe": {"isomer_shift_mm_per_s": 0.39, "quadrupole_splitting_mm_per_s": 1.8, "Vzz_1e21_V_per_m2": 10.7, "asymmetry": 0.23, "Vzz_axis": "at 34° to its shortest bond (to C)"}}}, "ground_state": {"method": "r²SCAN+rVV10", "program": "dft", "energy_above_hull_meV_per_atom": 320, "magnetic_order": "none"}, "notes_on_the_results": {"notes": ["By Löwdin's projections, Fe's d orbitals hold 6.87 electrons, and dxy + dx²−y² − (dxz + dyz)/2 − dz² is +0.60, with z along the axis of Vzz. These counts move charge from anions to cations, so they compare only between sites with like neighbours, and to about 0.03 electron. A positive imbalance makes Vzz more positive, but uneven p orbitals, which aren't counted, often outweigh it.", "The remaining notes are on the crystal's structure and ground state.", "Its volume ends 7% smaller than in the measured structure from which it began. The calculation leaves out thermal and zero-point expansion."]}, "run_times": {"this_property": ["r²SCAN+rVV10 single point with electric field gradients (72 atoms, 60 k-points): 54 s on 16 vCPUs (Intel Xeon).", "r²SCAN+rVV10 single point (72 atoms, 60 k-points): 1.8 min on 16 vCPUs (Intel Xeon).", "Together these used 43 vCPU-minutes."]}}